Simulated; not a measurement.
{"step": "CH3C(O)2CHC(CH3)O* + O* → CH3C(O)2CHC(CH2)O* + OH*", "face": "Ru(10-15)", "about": "Part of a network of reactions for the thermal atomic layer deposition of Ru on itself. The slab was cut from the crystal at rev-vdW-DF2's lattice (a = 2.711, c = 4.276 Å), and is 7.2 Å thick, with its lowest 50% of atoms held. It has narrow (0001) terraces, between steps of both close-packed sorts. In rev-vdW-DF2's tests of this slab with Cl, CO and an adatom, a finer k-mesh than the energies' moved an energy of adsorption by up to 0.01 eV (0.6%), a wider cell (where the site was the same) by 0.01 eV (0.6%), and more held layers by 0.13 eV (7.0%), where the percentages are of those energies' mean size.", "method": "Plane-wave PAW DFT in our DFT code. rev-vdW-DF2 made the structures and vibrations, from starts that learned potentials proposed, and r²SCAN+rVV10, optB88-vdW and RPBE are single points on those structures. optB88-vdW is close kin to rev-vdW-DF2, so their agreement shows little, and RPBE has no dispersion, so it binds large fragments too weakly. A star marks what is adsorbed. Each fragment is alone in its cell on a clean face, where a film that grows is crowded and rough. Energies are electronic, with no zero-point energy unless they say so. The slab is Ru80, with its lowest 40 atoms held, in a cell of 1.35 nm² by 25 Å, with a dipole correction. Its k-mesh is 2×2 shifted for structures and 3×3 for energies, which are extrapolated from a Gaussian smearing of 0.2 eV. Each energy had a search for lower electronic states. rev-vdW-DF2's also tested for a magnet, and the other methods have spin only where it found one. Wavenumbers are with the slab held still, so by the reduced mass the stretch of a bond to one of its atoms is too low, by up to about half where that atom is much the lighter. Reactants and products are each at their lowest found, and apart, from runs that aren't among those timed here. Atoms count as bonded within 1.22 times the sum of their covalent radii plus 0.1 Å, and hollows of different stacking aren't told apart.", "search": "The learned potential PET-MAD began 18 scans and 40 guesses with the bonds half made, and refined the lowest, which it also tried at 24 other places. Another learned potential climbed from 32 copies of the lowest tops. DFT tried 2 of the lowest paths, and a lower one may exist. Moves between sites and conformers are taken to be faster than the step. One calculator jumped between all these structures, which is the likely cause of any warning on its trajectory's energy.", "known_errors": ["Against 15 barriers of small molecules on Ru, Rh, Ir and NiAl, derived from measurements (three are those of functionals that match molecular beams, one of them RPBE), the mean absolute error was 0.41 eV (46% of the mean size) in rev-vdW-DF2, 0.50 (55%) in r²SCAN+rVV10, 0.35 (39%) in optB88-vdW and 0.16 (18%) in RPBE. On average rev-vdW-DF2 put the 7 from the gas 0.56 eV (77%) too low, the 5 splittings on the surface 0.29 eV (31%) too low and the 3 recombinations 0.28 eV (22%) too high. In rev-vdW-DF2, 29 differences between them of over 0.2 eV (0.87 on average) were 58% off, and 86% had the right sign. So rev-vdW-DF2 missed our pass mark (0.2 eV and 25%, with differences under 50% off and 85% right in sign). RPBE met it. Trends between faces are barely tested. No measured case had a halogen, a precursor or a large ligand, or was on Mo or a silicide.", "A random 162 steps were searched again on PET-MAD alone, about three times as hard and from another seed. In rev-vdW-DF2 its top was over 0.1 eV lower (about 14% of a typical barrier) in 24, and that much higher in 11. Only 10 of the lower ones were converged saddles that lead to the products, and those were at most 0.5 eV lower.", "As a test of the program alone, VASP made r²SCAN+rVV10 single points on the same structures for 1099 steps of smaller fragments without spin. Its barriers differed from our DFT code's by a mean 0.004 eV (0.6% of their mean size), and by at most 0.03."], "outcome": "The top is a saddle that was converged on DFT's forces, with a negative curvature along its mode. DFT relaxations from its two sides gave the structures before and after it. Those could stop at 0.05 eV/Å, so either may be a shelf and no true minimum.", "top_above_the_reactants_eV": {"rev-vdW-DF2": 1.23, "r²SCAN+rVV10": 1.26, "optB88-vdW": 1.26, "RPBE": 1.27, "range": "0.04 eV, 3% of their mean size (0.03 eV without RPBE)"}, "reaction_energy_eV": {"rev-vdW-DF2": -0.31, "r²SCAN+rVV10": -0.37, "optB88-vdW": -0.26, "RPBE": -0.18, "range": "0.19 eV, 68% of their mean size (0.11 eV without RPBE)", "signs": "agree"}, "rates": {"about": "By transition-state theory, at kT/h over the highest in free energy of the top and the two sides, with no tunnelling, diffusion or count of equivalent paths. Where two fragments meet, a constant is per site, and is to be multiplied by both coverages. The adsorbate's atoms vibrate harmonically on a rigid slab, with imaginary modes and those under 50 cm⁻¹ raised to that, which understates the entropy of what is loosely bound.", "°C": [200, 300, 400], "forward": {"rev-vdW-DF2_zero_point_change_to_the_top_eV": -0.13, "rev-vdW-DF2_prefactor_over_the_top_at_300_°C_per_s": "2.1e+12", "log10_rate_constant_per_s": {"rev-vdW-DF2": [0.6, 2.7, 4.1], "r²SCAN+rVV10": [0.2, 2.3, 3.9], "optB88-vdW": [0.3, 2.4, 3.9], "RPBE": [0.2, 2.3, 3.8], "range": [0.4, 0.4, 0.3], "range_without_RPBE": [0.4, 0.4, 0.2]}}, "backward": {"rev-vdW-DF2_zero_point_change_to_the_top_eV": -0.13, "rev-vdW-DF2_prefactor_over_the_top_at_300_°C_per_s": "4.3e+12", "log10_rate_constant_per_s": {"rev-vdW-DF2": [-2.4, 0.3, 2.1], "r²SCAN+rVV10": [-3.4, -0.6, 1.4], "optB88-vdW": [-2.2, 0.4, 2.3], "RPBE": [-1.5, 1.0, 2.8], "range": [1.9, 1.6, 1.4], "range_without_RPBE": [1.2, 1.0, 0.9]}}}, "in_rev-vdW-DF2": {"apart": {"CH3C(O)2CHC(CH3)O*": "O to 2 Ru (×3); C to 1 Ru", "O*": "O to 2 Ru", "CH3C(O)2CHC(CH2)O*": "C to 1 Ru (×2); O to 1 Ru; O to 2 Ru (×2)", "OH*": "O to 2 Ru"}, "along_the_path": {"before": {"eV_against_the_top_on_the_structures_mesh": -1.0, "parting_C1–H3_Å": 1.09, "forming_H3–O16_Å": 2.2, "bonded": "O to 2 Ru (×4); C to 1 Ru"}, "top": {"eV_against_the_top_on_the_structures_mesh": 0.0, "parting_C1–H3_Å": 1.49, "forming_H3–O16_Å": 1.16, "bonded": "O to 2 Ru (×4); C to 1 Ru"}, "after": {"eV_against_the_top_on_the_structures_mesh": -0.16, "parting_C1–H3_Å": 2.11, "forming_H3–O16_Å": 0.99, "bonded": "O to 2 Ru (×4); C to 1 Ru"}}, "at_the_top": {"bonds_to_the_slab_Å": {"O6–Ru(s)": [2.15, 2.27], "C7–Ru(s)": [2.16], "O14–Ru(s)": [2.11, 2.14], "O15–Ru(s)": [2.04, 2.14], "O16–Ru(s)": [1.96, 2.04]}, "own_bonds_Å": {"C1–C5": 1.4, "C5–O6": 1.35, "C5–C7": 1.47, "C7–C9": 1.54, "C9–C10": 1.52, "C9–O14": 1.43, "C9–O15": 1.44, "H3–O16": 1.16}, "bader_charge_e": -2.19, "bader_charges_e": {"C1": -0.16, "C5": 0.55, "O6": -1.05, "C7": -0.16, "C9": 0.91, "C10": 0.03, "O14": -0.99, "O15": -0.98, "O16": -0.96}, "work_function_eV": {"clean": 4.87, "with_it": 4.65}, "d_band_centre_of_the_bonded_atoms_when_clean_eV": -1.42, "largest_move_of_a_slab_atom_Å": 0.14, "wavenumbers_cm-1": "1089i 116 120 162 200 201 223 233 243 288 316 344 394 422 462 465 526 571 586 595 633 636 695 737 782 858 891 921 956 985 1037 1074 1140 1156 1189 1288 1306 1345 1364 1422 1426 1496 2834 2942 3017 3032 3053 3136", "structure_Å": "C1 0.00 0.00 2.88; H2 0.93 0.52 3.13; H3 -0.95 0.84 2.11; H4 -0.75 -0.06 3.68; C5 0.05 -1.09 2.01; O6 -1.12 -1.72 1.74; C7 1.18 -1.63 1.24; H8 1.14 -2.73 1.39; C9 2.67 -1.24 1.34; C10 3.25 -1.19 2.74; H11 2.85 -0.35 3.31; H12 3.03 -2.13 3.27; H13 4.35 -1.08 2.67; O14 2.94 0.00 0.68; O15 3.31 -2.32 0.64; O16 -1.86 1.11 1.43; Ru(s) -1.83 -0.39 0.05; Ru(s) -1.48 -2.96 0.02; Ru(s) 0.48 -1.43 -0.79; Ru(s) 2.52 0.17 -1.42; Ru(s) 4.84 0.42 -0.15; Ru(s) 2.84 -2.55 -1.44; Ru(s) 5.18 -2.28 -0.16; Ru(s) -2.02 2.49 0.05"}}, "run_times": ["a search for a fragment's poses with the learned potential PET-MAD (95 atoms): 379 s on 16 vCPUs (AMD EPYC).", "a search for a step's saddles with the learned potential PET-MAD (96 atoms): 1,518 s on 16 vCPUs (AMD EPYC).", "rev-vdW-DF2 search for a saddle and its ends in our DFT code, with the learned potential PET-MAD choosing the steps (96 atoms): 718 s on 16 vCPUs (AMD EPYC).", "rev-vdW-DF2 relaxation of a slab in our DFT code (80 atoms): 45 s on 16 vCPUs (AMD EPYC).", "rev-vdW-DF2 single point on a slab in our DFT code, with a search for lower electronic states, 3 runs (80 to 96 atoms): 31 to 752 s each on 16 vCPUs (AMD EPYC, Intel Xeon).", "r²SCAN+rVV10 single point on a slab in our DFT code, with a search for lower electronic states, 2 runs (80 to 96 atoms): 170 to 430 s each on 16 vCPUs (AMD EPYC).", "optB88-vdW single point on a slab in our DFT code, with a search for lower electronic states, 2 runs (80 to 96 atoms): 45 to 84 s each on 16 vCPUs (AMD EPYC).", "RPBE single point on a slab in our DFT code, with a search for lower electronic states, 2 runs (80 to 96 atoms): 39 to 72 s each on 16 vCPUs (AMD EPYC).", "searches for saddles and their ends with a learned potential, and not DFT (96 atoms): 28 s on one shared H100.", "rev-vdW-DF2 force constants of an adsorbate by finite differences in our DFT code, 3 runs (96 atoms): 690 to 1,329 s each on 16 vCPUs (AMD EPYC, Intel Xeon)."]}